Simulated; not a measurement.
{"formula": "Sr8AgZn2", "space_group": "C2/m", "property": "relaxed structure and formation energy", "method": {"name": "r²SCAN", "program": "dft", "known_error": "On alloys and other crystals with few anions or none in our tests, it missed measured formation enthalpies by 0.05 eV per atom and volumes by 1.5% on average. Its competing phases and elements may have used any of our builds. Put on one zero, their energies agreed within 0.13 meV per atom in nine of ten, but about one magnetic run in fifty ended in another state."}, "notes": ["A learned potential took the relaxation's first steps, and DFT finished it. No distortion of lower symmetry was looked for, except any that an order of spins or orbitals brings, so the crystal may be unstable against one.", "The hull is built from a list of measured and predicted phases of these elements, in the same method. Most of those were relaxed by a learned potential and then loosely by DFT, which in a few left the potential's cell as it was.", "In our tests the cohesive energies of 22 transition metals missed by 0.4 eV per atom on average, and a compound carries its elements' errors in proportion.", "The states at the Fermi level are averaged over about 0.1 eV.", "A label such as Sr1 counts that element's sites, in the structure's order.", "The formation energy is relative to fcc Sr (ferromagnetic in r²SCAN, unlike the real metal; the moments lower that metal by about 8 meV per Sr atom), fcc Ag and hcp Zn.", "Our list of phases has no other structure of this formula, so none was compared."], "caution": "Some of these results are doubtful; see the notes after them.", "values": {"formation_energy_eV_per_atom": -0.069, "energy_above_hull_meV_per_atom": 57, "cohesive_energy_eV_per_atom": 1.9, "band_gap_eV": 0.0, "states_at_fermi_level_per_eV_per_atom": 0.61, "unenhanced_sommerfeld_coefficient_mJ_per_K2_per_mol_of_atoms": 1.43, "density_g_per_cm3": 3.52, "volume_Å3_per_atom": 40.32, "magnetic_order": "antiferromagnetic", "kind_of_order_is_decided_in_this_method": true, "net_moment_μB_per_formula_unit": 0.0, "dimensions_of_bonding": 3, "is_polar": false, "nearest_neighbours_Å": {"Sr–Zn": 3.25, "Sr–Ag": 3.41}, "neighbours": {"Sr1": "1 Ag at 3.48 Å, 2 Zn at 3.79 Å and 10 Sr at 3.97 to 4.42 Å", "Sr2": "3 Zn (1 at 3.33 and 2 at 3.51 Å), 1 Ag at 3.57 Å and 9 Sr at 3.89 to 4.42 Å", "Sr3": "3 Zn (1 at 3.25 and 2 at 3.63 Å) and 8 Sr at 3.91 to 4.07 Å", "Sr4": "1 Zn at 3.34 Å, 2 Ag at 3.41 Å and 7 Sr (3 at 3.89, 2 at 3.98 and 2 at 4.35 Å)", "Ag": "8 Sr (4 at 3.41, 2 at 3.48 and 2 at 3.57 Å) [cube]", "Zn": "9 Sr at 3.25 to 3.79 Å"}, "energy_above_that_mixture_meV_per_atom": 57}, "structure": {"cell": {"a": 20.833, "b": 5.603, "c": 7.895, "beta": 105.73}, "sites": [["Sr", "4i", 0.0914, 0, 0.4397], ["Sr", "4i", 0.168, 0, 0.9698], ["Sr", "4i", 0.2911, 0, 0.6707], ["Sr", "4i", 0.4629, 0, 0.2014], ["Ag", "2a", 0, 0, 0], ["Zn", "4i", 0.3129, 0, 0.279]], "relaxed_in": "r²SCAN", "before_relaxation": {"source": "a calculated one from the Alexandria database", "space_group": "C2/m", "cell": {"a": 20.658, "b": 5.671, "c": 7.865, "beta": 105.69}, "sites": [["Sr", "4i", 0.0934, 0, 0.4459], ["Sr", "4i", 0.1672, 0, 0.9723], ["Sr", "4i", 0.2909, 0, 0.6737], ["Sr", "4i", 0.4651, 0, 0.2065], ["Ag", "2a", 0, 0, 0], ["Zn", "4i", 0.3138, 0, 0.2786]]}}, "notes_on_the_results": {"notes": ["Only some starts reach its moments, and DFT often gives such a metal moments that the real one lacks, so this one's may not be real."]}, "run_times": {"relaxation_and_ground_state": ["The learned potential PET-MAD, first guess at the structure, which DFT may not use (11 atoms): 13 s on 4 vCPUs (AMD EPYC).", "r²SCAN single point, 2 runs (11 atoms): 11 s (80 k-points, light settings) and 36 s (24 k-points, spin-polarised) on 4 vCPUs (AMD EPYC).", "r²SCAN single point, 14 runs (spin-polarised, light settings): from 20 s (11 atoms, 80 k-points) to 2.4 min (22 atoms, 49 k-points) on 16 vCPUs, summing to 14 min.", "r²SCAN relaxation, 6 runs: from 14 s (11 atoms, 200 k-points, 4 steps) to 3.8 min (22 atoms, 60 k-points, spin-polarised, 5 steps) on 16 vCPUs, summing to 10 min.", "r²SCAN single point with band energies (22 atoms, 120 k-points, bands at 102 k-points, spin-polarised): 2.8 min on 16 vCPUs (AMD EPYC).", "Together these used 7.2 vCPU-hours."]}}